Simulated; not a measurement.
{"formula": "BiFe(BO3)2", "space_group": "R-3", "property": "electronic permittivity and Born charges", "method": {"name": "HSE06 perturbation theory, with the ions held, on the structure from r²SCAN+U (U = 2.5 eV on Fe), in its magnetic order and averaged over that order's domains", "program": "dft", "known_error": "In our tests of HSE06 on 15 magnetic insulators, beside four in which it gave no value or didn't finish, the electronic permittivity was typically 6% from the measured one, and no crystal's mean error was much over 10%, except in two compounds of Eu, whose values were 20 and 51% too high."}, "notes": ["The indices and the reflectance, at normal incidence, hold well below the gap and above the vibrations, and the polarisability is by Clausius and Mossotti's relation. A single permittivity is a mean over directions, and the single index and the reflectance follow from the mean electronic permittivity. The principal indices are listed lowest first, and the birefringence is their spread.", "Tensors have x along a and y in the plane of a and b, and a Born tensor is that of the atom at its site's listed position, with a row for each direction of the field.", "The structure's stability wasn't tested in HSE06.", "The values leave out spin–orbit coupling.", "The remaining notes are on the crystal's structure and ground state.", "In our tests on oxides, the gap in r²SCAN with a U missed measured ones by 0.5 eV on average, and was about as often too wide as too narrow.", "r²SCAN+U can choose the wrong magnetic order, or give one to a crystal that really has none."], "structure": {"cell": {"a": 4.875, "c": 15.823}, "sites": [["Bi", "3a", 0, 0, 0], ["Fe", "3b", 0, 0, 0.5], ["B", "6c", 0, 0, 0.2399], ["O", "18f", 0.0331, 0.4069, 0.9089]], "relaxed_in": "r²SCAN+U (U = 2.5 eV on Fe)", "starting_structure": "a calculated one, made by putting other elements into a structure from the Materials Project or the Crystallography Open Database and relaxing it with the learned potential PET-OMat"}, "values": {"electronic_permittivity": 4.44, "refractive_index": 2.11, "principal_refractive_indices": [2.05, 2.135, 2.135], "birefringence": 0.085, "reflectance_below_the_gap": 0.127, "electronic_polarisability_Å3_per_formula_unit": 13.8, "electronic_permittivity_tensor": [[4.56, 0, 0], [0, 4.56, 0], [0, 0, 4.2]], "born_charges_e": [{"site": "Bi", "mean": 4.87, "tensor": [[4.7, -0.05, 0], [0.05, 4.7, 0], [0, 0, 5.19]]}, {"site": "Fe", "mean": 4.13, "tensor": [[4.02, 0.27, 0], [-0.27, 4.02, 0], [0, 0, 4.36]]}, {"site": "B", "mean": 2.37, "tensor": [[3.25, -0.27, 0], [0.27, 3.25, 0], [0, 0, 0.61]]}, {"site": "O", "mean": -2.29, "tensor": [[-2.31, -0.3, -0.77], [-0.41, -2.76, 0.61], [-0.71, 0.52, -1.8]]}]}, "ground_state": {"method": "r²SCAN+U", "program": "dft", "energy_above_hull_meV_per_atom": 11, "magnetic_order": "antiferromagnetic"}, "run_times": {"this_property": ["HSE06 single point (20 atoms, 24 k-points, spin-polarised): 28 s on 16 vCPUs (AMD EPYC).", "HSE06 DFPT permittivity and Born charges with their ground state (20 atoms, 24 k-points, further k-points of its own for the field's response, spin-polarised): 3.2 min on 32 vCPUs (AMD EPYC).", "Together these used 1.9 vCPU-hours."]}}